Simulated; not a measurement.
{"formula": "AlSiSe3", "space_group": "P-31m", "property": "Bader charges", "method": {"name": "r²SCAN+rVV10, with Bader's analysis of the density", "program": "our DFT code", "known_error": "In our tests on over 100 crystals, our DFT code's and VASP's mean charges of an element differed by 0.01 e in the median, and by about 0.3 e at most, in perchlorates, where our DFT code's match a calculation with all the electrons."}, "notes": ["A Bader charge is not an oxidation state: in a salt it's usually smaller, and in an alloy it also counts how the atoms share the space.", "Our own script averages the atoms' charges, and gives any maximum of the density on a bond between two like atoms of a non-metal or metalloid to those atoms.", "The remaining notes are on the crystal's structure and ground state.", "The gap in r²SCAN+rVV10 is typically 20 to 30% too narrow, by our tests."], "structure": {"cell": {"a": 6.278, "c": 6.681}, "sites": [["Al", "2c", "1/3", "2/3", 0], ["Si", "2e", 0, 0, 0.1672], ["Se", "6k", 0.3541, 0, 0.2447]], "relaxed_in": "r²SCAN+rVV10", "starting_structure": "a calculated one, made by putting other elements into a structure from the Materials Project or the Crystallography Open Database and relaxing it with the learned potential PET-OMat"}, "values": {"mean_charges_e": {"Al": 2.17, "Si": 1.64, "Se": -1.27}, "mean_basin_volumes_Å3": {"Al": 6.0, "Si": 10.4, "Se": 32.5}}, "ground_state": {"method": "r²SCAN+rVV10", "program": "our DFT code", "energy_above_hull_meV_per_atom": 1, "magnetic_order": "none"}, "run_times": {"this_property": ["Our DFT code, r²SCAN+rVV10 single point with Bader charges (10 atoms, 192 k-points): 24 s on 4 vCPUs (AMD EPYC)."]}}